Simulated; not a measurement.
{"formula": "YScO2(O2)", "space_group": "Cm", "property": "point defect", "of": {"defect": "interstitial H"}, "method": {"name": "r²SCAN supercell at one k-point, searched from several starting structures in PBEsol, corrected for its size, and set against HSE06's band edges", "program": "VASP 6.6.1, with our DFT code for the band edges and the permittivity, and pydefect 0.10.1 for the correction"}, "notes": ["Charges from +1 to −1 were calculated, in a supercell of 78 atoms whose images lie 9.8 Å apart. There, at one mean-value k-point, away from Γ, VASP relaxed eleven defect structures with PBEsol, and then, with r²SCAN, the best at each charge that the defect held. A relaxation stops, often at its first step in the second functional, once it is predicted to gain under 4 meV more in the first or 8 meV in the second, and that gain is counted. One that runs out of steps may have up to 50 meV left. The size correction (after Kumagai and Oba) uses a static permittivity of 11.9 to 13.9 by axis.", "Only its likeliest places were calculated, so a lower one may have been missed. Only the nearest neighbours are listed, so longer bonds may be left out.", "The remaining notes are on the crystal's structure and ground state.", "The gap in r²SCAN is typically 20 to 30% too narrow, by our tests."], "caution": "Some of these results are doubtful; see the notes after them.", "values": {"stable_charges": null, "transition_levels": null, "formation_energy_with_fermi_level_at_valence_band_top_eV": null, "formation_energy_with_fermi_level_in_mid_gap_eV": null}, "structure": {"cell": {"a": 6.687, "b": 3.558, "c": 5.945, "beta": 96.06}, "sites": [["Y", "2a", 0, 0, 0], ["Sc", "2a", 0.3608, 0, 0.4551], ["O", "2a", 0.038, 0, 0.3874], ["O", "2a", 0.3278, 0, 0.0969], ["O", "2a", 0.5855, 0, 0.7637], ["O", "2a", 0.7762, 0, 0.6639]], "relaxed_in": "r²SCAN", "starting_structure": "a calculated one from the Alexandria database"}, "ground_state": {"method": "r²SCAN", "program": "our DFT code", "energy_above_hull_meV_per_atom": 76, "magnetic_order": "none"}, "notes_on_the_results": {"notes": ["The band edges are HSE06's, by our DFT code, 5.4 eV apart. Aligned by the mean electrostatic potential, HSE06's valence-band top lies 0.82 eV below r²SCAN's, and its conduction-band bottom 0.52 eV above r²SCAN's, whose gap is 4.11 eV with the supercell's settings. Unless it is said below, a deep level stays put while those edges move, so its depth changes by that edge's shift.", "The defect's levels aren't settled, since at a charge of 0 a run didn't finish or didn't settle.", "The study goes on without counting those runs of the defect, so none of the numbers below is settled. As the Fermi level rises through the gap, the defect's charge goes from +1 to 0, then −1. (+1/0) isn't settled: it comes out 1.67 eV above the valence-band top and 3.78 eV below the conduction-band bottom, but would move towards the trapped hole's level by as much as that one is too deep. The crossing (+1/−1) doesn't depend on that, and lies 1.79 eV above the valence-band top. (0/−1) lies 1.91 eV above the valence-band top and 3.54 eV below the conduction-band bottom: its hole traps itself on a pair of O that were 2.47 Å apart. That comes from the closed shell's own orbital, counted from the band edge, which avoids the self-interaction that spreads such a carrier. This level moves with that edge, so HSE06's shift is no part of its depth. A missing state could only deepen the acceptor level.", "At a charge of +1, it has 1 O at 0.99 Å. At a charge of −1, it has 1 O at 0.97 Å, and one O atom has moved 1.1 Å off its site. At a charge of 0 the defect has the trapped hole. It is shared by two O, which close from 2.47 to 2.05 Å and hold 39% and 30% of its orbital.", "Formation energy, not settled: 0.99 eV with the Fermi level in mid-gap (0.13 eV at the valence-band top and −1.73 eV at the conduction-band bottom), with a chemical potential, counted from the element at 0 K, of −1.77 eV for H, in equilibrium with solid Sc₂O₃ from the Materials Project, solid Y₃ScO₆ (structure by analogy) and solid YO(OH) from the Materials Project. By these energies the crystal can't form from O₂ at 1000 K and 1 bar (−1.10 eV for O), so, of the growths that its competing phases allow, the one that needs the least of that gas is taken, whether or not it is the best. Steam and other gaseous compounds are counted only as solids at 0 K, so in a crystal that hydrogen reduces easily the true energy is higher. Where the energy is below zero, the defect would form until it had moved the Fermi level. These energies put the crystal 71 meV per atom above its competing phases of other formulas, so it is taken as level with them, which narrows the chemical potentials' range or fixes them. From H₂ gas at 1000 K and 1 bar, whatever else that would form, H⁺ costs −0.93 eV with the Fermi level at the valence-band top.", "At a charge of 0 the defect can capture an electron from the conduction-band bottom, which frees 3.54 eV. Its luminescence isn't settled, since its levels aren't, so these numbers are only for information. The atoms then move, by 5.0 amu^½ Å in mass-weighted distance, and give 1.40 eV to phonons, so the emission peaks at 2.14 eV. Of that relaxation, 0.30 eV is the correction for the cell's size, mostly for the ions' polarisation beyond it. The motion and its forces are only those within the cell. By the forces that set off that motion, the phonons' mean energy is 66 meV, and so the Huang–Rhys factor is 21. That makes the band 0.72 eV wide at half its height in the cold, and 0.77 eV at 300 K. The two states' parabolas cross 0.82 eV up, which is the classical barrier to capture without light. Any error in HSE06's gap passes into these energies.", "At a charge of 0 at least one starting structure didn't settle, or rearranged the whole cell, and is left out. In r²SCAN the lowest state at a charge of −1 came from the proton's own structure, and lies 2.57 eV below the best from the other starting structures. From +1 to that state the H stays bonded to O, and one O–O bond lengthens from 1.48 to 2.47 Å."], "on_the_method": {"known_error": "This sort of defect wasn't checked systematically, but donors' levels deeper than 0.1 eV were 0.4 eV from measured ones on average, and anion vacancies' 0.6 eV; formation energies were 0.5 eV off for Schottky and Frenkel pairs, nearly all in halides, and a like calculation of neutral oxygen vacancies was 0.8 eV off."}}, "run_times": {"this_property": ["Our DFT code, r²SCAN single point (6 atoms, 128 k-points): 7 s on 4 vCPUs (Intel Xeon 6975P-C).", "Our DFT code, HSE06 single point with band energies (6 atoms, 100 k-points, bands at 5 k-points): 29 s on 16 vCPUs (AMD EPYC).", "Our DFT code, r²SCAN single point with band energies (6 atoms, 288 k-points, bands at 4 k-points): 7 s on 4 vCPUs (AMD EPYC).", "Our DFT code, r²SCAN DFPT Γ-point phonons, permittivity and Born charges with their ground state (6 atoms, 128 k-points, further k-points of its own for the field's response): 10 s on 16 vCPUs (AMD EPYC).", "pydefect, finite-size charge corrections, 21 runs: 2 to 5 s each on 4 vCPUs (AMD EPYC), summing to 59 s.", "Its runs, timed or not, include those on the perfect crystal, and any on an element, but not those behind its hull of competing phases."]}}